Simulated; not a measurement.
{"formula": "U4Pd11Ga20", "space_group": "C2/m", "property": "magnetic ground state among collinear orders", "method": {"name": "r²SCAN", "program": "dft", "known_error": "On compounds of Ce, Yb and the actinides in our tests, it told rightly whether a magnet has a net moment or is an antiferromagnet in 29 of 41, and gave moments to 30 of 43 that have no magnetic order. Its competing phases and elements may have used any of our builds. Put on one zero, their energies agreed within 0.13 meV per atom in nine of ten, but about one magnetic run in fifty ended in another state."}, "notes": ["The moments are spins alone, and a site's is that within a sphere whose radius is about 0.4 of its atom's shortest bond.", "A label such as U1 counts that element's sites, in the structure's order.", "The values with spin–orbit coupling rest on a further run, with no atom moved and the spins started along c. All the others leave it out. A small change in an actinide's spin doesn't show that the coupling matters little.", "A partly filled 5f shell has several states in r²SCAN, and a calculation can end in one that is up to 0.1 eV per atom above the lowest, with another gap and another ranking of the magnetic orders. In our tests, r²SCAN's volumes for metals with moments on uranium ran from 4% too small to 7% too large.", "The moments on uranium are the spins alone, without the orbital moment, which opposes the spin and is usually as large or larger. The real moments on uranium, and their order, may be quite different, and in many such metals they vanish.", "The fillings of the 5f orbitals in these states weren't compared, so some of the difference between them may not be a coupling of the spins.", "DFT can miss strong correlation in the 5f bands of uranium, so the real states at the Fermi level may be quite different.", "r²SCAN can give a metal moments that are too large, or that the real one lacks, and can choose the wrong order."], "caution": "Some of these results are doubtful; see the notes after them.", "values": {"magnetic_order": "antiferromagnetic", "kind_of_order_is_decided_in_this_method": true, "net_moment_μB_per_formula_unit": 0.0, "site_moments_μB": {"U1": [2.43, -2.43], "U2": [2.43, -2.43]}, "with_spin_orbit": {"sizes_of_spin_moments_μB": {"U": 2.25}}, "without_it_on_the_same_k_points": {"sizes_of_spin_moments_μB": {"U": 2.43}}, "list_of_orders_from_another_structure_or_filling": [{"order": "the ground state's order (spins opposed in all of the U1–U1 pairs at 4.29 Å, half of the U1–U2 pairs at 5.52 Å, half of the U1–U1 pairs at 5.72 Å, all of the U1–U2 pairs at 6.34 Å and none at 6.66 Å)", "energy_meV_per_magnetic_atom": -73}, {"order": "spins opposed in all of the U1–U1 pairs at 4.29 Å, half of the U1–U2 pairs at 5.52 Å, half of the U1–U1 pairs at 5.72 Å, all of the U1–U2 pairs at 6.34 Å and all at 6.66 Å", "energy_meV_per_magnetic_atom": -73}, {"order": "spins opposed in all of the U1–U1 pairs at 4.29 Å, half of the U1–U2 pairs at 5.52 Å, half of the U1–U1 pairs at 5.72 Å, none of the U1–U2 pairs at 6.34 Å and none at 6.66 Å", "energy_meV_per_magnetic_atom": -70}, {"order": "parallel spins", "energy_meV_per_magnetic_atom": 0}]}, "structure": {"cell": {"a": 21.392, "b": 4.32, "c": 15.774, "beta": 124.64}, "sites": [["U", "4i", 0.2772, 0, 0.6822], ["U", "4i", 0.3808, 0, 0.1658], ["Pd", "2a", 0, 0, 0], ["Pd", "4i", 0.0052, 0, 0.6842], ["Pd", "4i", 0.156, 0, 0.3927], ["Pd", "4i", 0.2607, 0, 0.8913], ["Pd", "4i", 0.3668, 0, 0.3907], ["Pd", "4i", 0.4736, 0, 0.874], ["Ga", "4i", 0.0441, 0, 0.8774], ["Ga", "4i", 0.1025, 0, 0.5035], ["Ga", "4i", 0.1102, 0, 0.1951], ["Ga", "4i", 0.1338, 0, 0.7026], ["Ga", "4i", 0.2005, 0, 0.9988], ["Ga", "4i", 0.2437, 0, 0.2008], ["Ga", "4i", 0.3016, 0, 0.4934], ["Ga", "4i", 0.3963, 0, 0.9524], ["Ga", "4i", 0.4336, 0, 0.6925], ["Ga", "4i", 0.4955, 0, 0.4125]], "relaxed_in": "r²SCAN", "starting_structure": "a calculated one from the Materials Project"}, "ground_state": {"method": "r²SCAN", "program": "dft", "energy_above_hull_meV_per_atom": 10}, "notes_on_the_results": {"notes": ["By their coarse meshes of k-points, the list's energies can be several meV off.", "The runs in the list of orders had another structure, spin state or filling of the orbitals than the ground state, so their energies don't measure the coupling of its spins.", "Spins are opposed in all of the U1–U1 pairs at 4.32 Å and in all of the U2–U2 pairs at 4.32 Å.", "This is the lowest state found from 23 collinear starts. The list's distances and energies, per U, are from rougher runs with fewer k-points, on the structure to which parallel spins first relaxed. With the two compared states relaxed and with the full k-points, this state lies 30 meV per U below parallel spins. The list leaves out further states, from −69 up.", "Parallel spins gain 57 meV per U by a distortion that changes the crystal's symmetry, to which an opposed order led, and the comparison allows for that. Much of that gain may come from another filling of the f orbitals, and not from the atoms' moves."]}}